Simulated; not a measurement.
{"formula": "Cs2KPbF8", "space_group": "P2/m", "property": "effective masses", "method": {"name": "r²SCAN without spin–orbit coupling or phonons, as the bare bands' conductivity masses, averaged over each edge's carriers at 300 K", "program": "The DFT code and BoltzTraP2 26.3.1"}, "notes": ["A carrier's mass is the harmonic mean over directions.", "The distance to the next band is the least at one k-point, among the states within 0.1 eV of the edge.", "A density-of-states mass is that of one band with both spins which would hold as many carriers.", "The moments are held in their order, which a real crystal may have lost at 300 K. Another order, even of nearly the same energy, can halve or double a heavy mass.", "Values are capped at 50 mₑ. A heavier mass is only rough, and the interpolation's noise can make it far too light.", "The remaining notes are on the crystal's structure and ground state.", "Where the moments lie on non-metals, the gap in r²SCAN can be far narrower than a hybrid functional's.", "r²SCAN can choose the wrong magnetic order, or give one to a crystal that really has none."], "caution": "Some of these results are doubtful; see the notes after them.", "structure": {"cell": {"a": 5.024, "b": 8.223, "c": 6.265, "beta": 96.5}, "sites": [["Cs", "2i", 0, 0.2537, 0], ["K", "1g", 0.5, 0, 0.5], ["Pb", "1h", 0.5, 0.5, 0.5], ["F", "2m", 0.013, 0, 0.6576], ["F", "2n", 0.1261, 0.5, 0.3244], ["F", "4o", 0.4253, 0.3102, 0.709]], "relaxed_in": "r²SCAN", "starting_structure": "a calculated one from the Alexandria database"}, "values": {"electron_mass_mₑ": "over 50", "electron_masses_by_direction_mₑ": {"along c": 25, "along b": "over 50", "normal to the bc plane": "over 50"}, "electron_density_of_states_mass_mₑ": 16, "effective_density_of_conduction_states_at_300_K_per_cm3": 1.7e+21, "conduction_bottom_at": "Γ", "distance_to_the_next_conduction_band_of_its_spin_eV": 1.91, "distance_to_the_conduction_bottom_of_the_other_spin_eV": 1.91, "hole_mass_mₑ": 12, "hole_masses_by_direction_mₑ": {"at 4° from c": 5.0, "along b": 32, "at 4° from the normal to the bc plane": "over 50"}, "hole_density_of_states_mass_mₑ": 6.4, "effective_density_of_valence_states_at_300_K_per_cm3": 4.1e+20, "valence_top_at": "Γ", "distance_to_the_next_valence_band_of_its_spin_eV": 0.05, "distance_to_the_valence_top_of_the_other_spin_eV": 0.13}, "ground_state": {"method": "r²SCAN", "program": "dft", "energy_above_hull_meV_per_atom": 66, "magnetic_order": "ferromagnetic", "kind_of_order_is_decided_in_this_method": false}, "notes_on_the_results": {"notes": ["Electrons, whose edge lies at Γ: 25.2 mₑ along c, 84 along b and 980 normal to the bc plane, with a harmonic mean of 57. Their density-of-states mass, that of one band with both spins which would hold as many carriers as all their valleys do, is 16.4 mₑ. At the edge's own wavevector, the next band of its spin lies 1.91 eV higher. Among the states within 0.1 eV of the edge, that vertical distance is no smaller. The other spin's edge lies about 1.91 eV higher.", "Holes, whose edge lies at Γ: 4.97 mₑ at 4° from c, 31.5 along b and 79 at 4° from the normal to the bc plane, with a harmonic mean of 12.2. Their density-of-states mass, that of one band with both spins which would hold as many carriers as all their valleys do, is 6.40 mₑ. At the edge's own wavevector, the next band of its spin lies 0.24 eV lower. Among the states within 0.1 eV of the edge, that vertical distance falls to about 0.05 eV. The other spin's edge lies about 0.13 eV lower.", "The gap of these bands, 2.25 eV, is well under HSE06's, 4.11, so their edges may be other states than the real ones, or have other shapes.", "The remaining notes are on the crystal's structure and ground state.", "The magnetic order is undecided, since the lowest states are too close to rank with confidence.", "The gap depends on the order: in r²SCAN and on the same k-points, another state, with opposed spins and no net moment, has a gap that is 0.06 eV wider."], "on_the_method": {"known_error": "We have no test on magnets or on bands as narrow as its electrons' and holes', whose masses depend strongly on the functional, and whose real carriers often hop as small polarons."}}, "run_times": {"this_property": ["r²SCAN single point with band energies, 5 runs (12 atoms, 160 k-points, spin-polarised): from 18 s (bands at 72 k-points) to 63 s (bands at 320 k-points) on 16 vCPUs (Intel Xeon), summing to 3.3 min.", "BoltzTraP2, band interpolation and Boltzmann transport (12 atoms, 12 bands, 272 irreducible k-points): 8 s on 4 vCPUs (Intel Xeon).", "Together these used 53 vCPU-minutes."]}}